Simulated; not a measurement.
{"formula": "Fe2TeSe", "space_group": "P4mm", "property": "magnetic ordering temperature, exchange couplings and magnons", "method": {"name": "r²SCAN linear response, with a classical Monte Carlo", "program": "The DFT code and UppASD 6.0.2", "known_error": "On insulators it came within a fifth of the measured ordering temperature for 10 of 16 in our first test, but within a quarter for only 3 of 11 in a second, where it gave 0.5 to 5 times the measured one."}, "notes": ["These values belong to the calculated collinear order, which may well not be the real one, and another order would have others.", "The spins are turned slightly, with all the electrons free to relax, and the energy is mapped on E = −Σ J e·e over pairs of unit vectors, so a positive J favours parallel spins.", "The response is on a k-mesh of 108 points, with 172 empty bands and a smearing of 0.05 eV.", "The Curie–Weiss temperature is much rougher than an ordering temperature, and can have the wrong sign where couplings compete.", "With the same couplings, quantum spins S would have mean-field and Curie–Weiss temperatures (S + 1)/S times as large as these classical ones.", "For Cr, Mn, Fe and Ni, r²SCAN's couplings are about 1.1 to 1.7 times too strong (judging by Alaei et al., arXiv:2504.15764). Classical spins order too low, which partly hides that in the temperature.", "An element's sites are numbered as they come in the structure.", "The values leave out spin–orbit coupling.", "The remaining notes are on the crystal's structure and ground state.", "In square sheets of Fe in tetrahedra, r²SCAN gives moments that are too large, and often a gap. Real crystals with such sheets are mostly metals, with smaller moments or, as in FeSe and LiFeAs, no magnetic order.", "r²SCAN+rVV10 can choose the wrong magnetic order, or give one to a crystal that really has none."], "caution": "Some of these results are doubtful; see the notes after them.", "values": {"neel_temperature_K": null}, "structure": {"cell": {"a": 5.469, "c": 6.096}, "sites": [["Fe", "4d", 0.2671, 0.2671, 0.6122], ["Te", "1a", 0, 0, 0.3409], ["Te", "1b", 0.5, 0.5, 0.2918], ["Se", "2c", 0.5, 0, 0.8534]], "relaxed_in": "r²SCAN+rVV10", "starting_structure": "a calculated one from the Alexandria database"}, "ground_state": {"method": "r²SCAN+rVV10", "program": "dft", "energy_above_hull_meV_per_atom": 0, "magnetic_order": "antiferromagnetic"}, "notes_on_the_results": {"notes": ["None of the figures below is given as a value, since r²SCAN gives its sheets of Fe a gap and moments that are probably false, and with those it orders FeTe at ten times its measured temperature.", "In this calculation it is an insulator, with a gap of 0.13 eV. That is judged on a k-mesh, between whose points so narrow a gap may close. Its spins are Fe 3.38 μB, with what they induce around them. The moment on Te2 (0.16 μB) counts as induced, and not as a spin.", "The chief couplings in meV, each with the first atom's number of such neighbours and how their spins lie: Fe–Fe +97.3 (2 at 2.55 Å, parallel), −84.1 (2 at 2.92 Å, opposed), −22.7 (1 at 3.60 Å, parallel), −40.2 (2 at 3.88 Å, opposed), −30.7 (1 at 4.13 Å, parallel), −0.7 (4 at 6.76 Å, opposed), −6.5 (2 at 7.74 Å, parallel), +1.2 (2 at 7.74 Å, parallel).", "All of one atom's couplings add up to: Fe +381 meV. In such a sum each counts as positive where it favours this order. The model fades them out between 7 and 14 Å, and each sum is of the faded ones, though the chief couplings are given whole. In the model, parallel spins lie 257 meV per spin above this order, with the structure held.", "In the model this order is stable against every small turn, so no spiral, canting or other order lies lower.", "In a classical Monte Carlo (UppASD) it orders at 744 K, against 1480 K in mean field. In one direction its order has next to no stiffness, since its layers or chains are hardly coupled or since couplings cancel, and a lone layer or chain of such spins never quite orders. So the Monte Carlo's figure is only an estimate: the temperature at which the order spreads across the finite sample that was simulated, or across one of its layers. Whether and where the real crystal orders would depend on its anisotropy and on quantum fluctuations, which are left out. The Curie–Weiss temperature is −511 K for these classical spins.", "Magnons, by UppASD's linear spin-wave theory without anisotropy: their band is 378 meV wide, and long waves travel at 50 km/s in the fastest direction and 16 in the slowest. The highest magnons lie above this calculation's gap of about 0.13 eV, though the theory assumes that they lie far below the electrons' own excitations. So their bandwidth may be far too high.", "The remaining notes are on the crystal's structure and ground state.", "The crystal's relaxation began in space group P4mm with 4 atoms in the primitive cell, and didn't keep that symmetry."]}, "run_times": {"this_property": ["r²SCAN single point (16 atoms, 48 k-points, spin-polarised, light settings): 28 s on 4 vCPUs (Intel Xeon).", "r²SCAN single point with exchange couplings (16 atoms, 108 k-points, spin-polarised): 28 min on 16 vCPUs (Intel Xeon).", "UppASD, classical Heisenberg Monte Carlo temperature scan with the model's ground state and spin waves (8 spins and 1,056 couplings per cell, supercells of some thousands of spins): 35 s on 16 vCPUs (AMD EPYC).", "Together these used 7.6 vCPU-hours."]}}